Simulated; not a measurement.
{"material": "amorphous SiO₂/largely crystalline HfO₂ with an oxide layer of 75% Zr and 25% Nb", "family": "dipole layers between amorphous silica and largely crystalline hafnia", "design": {"dopant": "Nb", "codopant": "Zr", "share": 75}, "added_cations_1e14_per_cm2": {"Nb": 1.81, "Zr": 5.44}, "method": "Learned potentials made this structure. NEP89 quenched the two films, and PET-MAD relaxed them, and then, with every mass set to 25 u, melted the middle of the stack at 5000 K, held it at 3200 K for 4.5 ps, cooled it to 1400 K in 9 ps and then to 100 K, and relaxed it. r²SCAN at 500 eV (PAW, Γ point, dipole correction) then relaxed it for up to 12 steps, towards 0.12 eV/Å. Atoms tagged 0 stayed where the potentials put them, and those tagged 2 moved as one body. The undoped stacks' and crystalline oxides' values were calculated beforehand in the DFT code, with the same PAW files. A threshold shift is the vacuum step of a blank, which is the same stack with a layer of HfO₂, less this stack's.", "check_against_measurements": "This method missed its check: for six elements, differences between mean shifts were 0.32 V off, where 0.25 was allowed and predicting no change gives 0.44. That supports a large change's direction, and not its size. The other quantities are unchecked. No measured shift was compared for Nb. No measured shift was compared for Zr.", "limits": "There is no silicon channel, gate metal or fixed charge, and the layer was put at the interface by hand. The potentials have no explicit long-range electrostatics. PET-MAD's energies favour large dipoles more than r²SCAN's do, so it probably exaggerates differences between layers. The slab's free faces can set its gap. The melt's height is fixed by an assumed volume for each oxide, which the added thickness mostly repeats.", "note": "This is one small glass. Its step scatters from glass to glass by 0.6 to 1.2 V, depending on the layer, so only the mean of many is a prediction. A state's shares are as the DFT code divides it among the atoms, and another division would give other shares.", "zero_of_the_shifts": "The blank only adds HfO₂ to HfO₂, which should shift nothing, yet its vacuum step lies 0.26 ± 0.05 V from that of the stack with no layer, for an unknown cause. So the zero of these shifts is unsure by about that much, and those from the blank were mostly more negative than the measured ones. This layer's mean shift is negative from the blank and positive from the stack with no layer, so the calculation doesn't show which way it moves a threshold.", "threshold_shift_of_all_cells_V": {"mean": -0.087, "standard_error": 0.065, "cells": 128, "mean_from_the_stack_with_no_layer": 0.178}, "r2SCAN": {"vacuum_step_hafnia_less_silica_eV": -2.096, "slab_gap_eV": 3.89, "highest_filled_state_shares": {"Si": 0.02, "O": 0.95, "Hf": 0.0, "Zr": 0.02, "Nb": 0.0}, "lowest_empty_state_shares": {"Si": 0.0, "O": 0.31, "Hf": 0.03, "Zr": 0.09, "Nb": 0.56}, "threshold_shift_V": 0.848, "largest_force_left_eV_per_angstrom": 0.086, "dopants": {"Nb": {"effective_coordination_number": 4.54, "oxygen_bond_angstrom": 1.909, "share_of_its_oxygens_on_Si": 0.1, "share_of_its_oxygens_on_Hf": 0.6}, "Zr": {"effective_coordination_number": 4.95, "oxygen_bond_angstrom": 2.067, "share_of_its_oxygens_on_Si": 0.33, "share_of_its_oxygens_on_Hf": 0.48}}, "Si_O_Si_bridges": 43, "oxygens_on_one_Si": 10, "O_O_bonds": 0}, "structure_from_the_learned_potentials": {"cell_angstrom": [10.5, 10.5, 29.0], "elements": "Si O O O O O O Si O Si O O Si O Si Si O O O O O O O Si O Si Si Si O Si O O Si O Si O O O Si Si O O O O O O Si Si O O O O O O Si Si O O O O O Si Si O O O O Si O Si O Si Hf O O Hf O O Hf Hf Hf O O Hf O O Hf O O O O O O Hf Hf O O Hf O O O O O O O O Hf O O Hf O O Hf Hf O O Hf O O O O O O Hf O Hf O O O Hf O O O Hf Hf Hf Hf O O O O O Hf Hf Zr O Zr O O O Zr O O O O O Zr Nb O Zr O O O O O Nb O Zr O", "tags": "1110101010101110100110010101011000111110100101100001110011010011010000012111122211122211212122121112111211122212212212112221211112122121212122221111111111111111111111111", "positions_angstrom": [[8.23, 3.322, 11.337], [2.989, 9.968, 10.958], [0.805, 4.379, 12.907], [4.388, 4.452, 5.939], [0.483, 9.065, 11.5], [7.135, 4.186, 5.872], [1.666, 1.676, 11.463], [8.097, 5.47, 6.247], [7.0, 2.442, 11.919], [2.338, 1.19, 5.683], [6.273, 1.272, 9.707], [5.652, 2.505, 7.316], [5.763, 7.365, 9.529], [7.114, 6.471, 9.727], [9.798, 4.47, 13.445], [0.326, 8.301, 8.308], [8.433, 9.948, 11.132], [5.387, 7.601, 7.917], [7.51, 8.94, 6.85], [6.21, 10.419, 12.141], [4.146, 7.356, 16.24], [2.685, 3.723, 7.651], [7.8, 0.941, 7.441], [0.372, 1.855, 10.456], [9.202, 10.196, 5.295], [5.986, 1.315, 11.333], [0.176, 9.542, 5.626], [2.874, 0.753, 15.102], [9.549, 5.746, 5.546], [3.095, 1.086, 10.923], [9.529, 5.722, 14.473], [5.148, 8.707, 5.655], [6.307, 1.23, 8.088], [0.181, 9.492, 7.24], [1.933, 8.725, 10.826], [6.46, 6.315, 15.128], [9.585, 8.444, 9.333], [2.458, 7.423, 11.599], [7.367, 5.101, 8.951], [5.132, 10.328, 5.911], [8.613, 4.545, 12.332], [1.743, 5.409, 5.711], [5.978, 4.854, 8.153], [4.694, 7.586, 12.958], [0.517, 6.892, 7.518], [3.314, 1.676, 9.416], [3.868, 6.668, 11.903], [0.481, 6.482, 5.944], [0.49, 7.967, 5.158], [2.345, 2.781, 5.226], [3.814, 0.568, 5.366], [6.207, 8.744, 10.242], [1.669, 8.466, 9.235], [9.588, 2.462, 11.187], [2.765, 4.144, 6.081], [6.256, 7.944, 6.586], [7.783, 3.89, 9.904], [4.605, 6.644, 10.426], [8.501, 5.274, 7.823], [4.422, 1.65, 11.664], [6.557, 0.323, 5.248], [7.849, 10.387, 6.179], [7.076, 9.164, 11.555], [10.445, 0.429, 9.824], [1.267, 0.123, 5.054], [0.917, 2.732, 9.216], [5.297, 0.058, 7.537], [2.272, 2.344, 8.396], [1.971, 1.234, 7.267], [5.749, 4.013, 6.762], [7.004, 6.656, 5.967], [9.826, 9.582, 10.481], [9.933, 2.254, 23.511], [1.837, 0.502, 20.272], [4.263, 2.516, 18.312], [0.221, 5.746, 19.864], [9.573, 9.315, 18.162], [3.535, 4.003, 23.938], [2.092, 7.501, 22.416], [4.683, 5.751, 23.504], [2.892, 4.043, 18.743], [7.012, 9.325, 18.353], [9.046, 3.836, 16.536], [9.931, 5.753, 23.52], [5.933, 5.752, 21.919], [5.975, 0.501, 23.885], [0.365, 2.211, 19.866], [1.752, 4.03, 20.352], [8.783, 7.504, 23.946], [6.827, 1.935, 18.109], [8.786, 0.51, 23.946], [9.776, 0.421, 20.106], [8.784, 4.002, 23.941], [4.682, 9.249, 23.51], [0.457, 9.25, 19.808], [0.682, 9.246, 21.934], [4.532, 0.578, 19.941], [8.27, 3.868, 18.524], [6.729, 8.95, 15.069], [0.726, 4.005, 23.884], [7.008, 7.468, 20.276], [1.254, 5.299, 18.174], [7.02, 3.994, 20.149], [3.21, 9.25, 22.122], [6.362, 4.233, 17.36], [1.189, 7.549, 16.719], [2.938, 7.71, 18.15], [8.462, 2.254, 22.122], [0.726, 0.503, 23.884], [7.348, 7.503, 22.412], [9.173, 5.698, 18.341], [3.535, 7.501, 23.937], [9.934, 9.253, 23.521], [5.492, 5.92, 19.815], [8.461, 9.255, 22.135], [3.207, 5.752, 22.121], [8.309, 0.446, 18.636], [0.689, 2.252, 21.929], [4.462, 4.114, 20.136], [7.064, 0.577, 20.295], [0.681, 5.756, 21.932], [3.214, 2.25, 22.128], [5.976, 4.008, 23.884], [5.654, 2.331, 19.86], [3.535, 0.499, 23.94], [5.585, 9.26, 19.783], [1.742, 2.291, 18.366], [4.155, 9.317, 18.196], [1.454, 0.156, 15.615], [7.349, 0.504, 22.418], [1.767, 7.479, 19.959], [8.46, 5.754, 22.131], [5.975, 7.498, 23.88], [8.236, 7.626, 18.453], [7.346, 4.005, 22.412], [3.066, 0.607, 18.497], [4.682, 2.252, 23.517], [9.731, 3.98, 20.09], [5.936, 2.258, 21.934], [6.426, 6.582, 18.021], [0.725, 7.504, 23.894], [5.936, 9.248, 21.927], [2.097, 4.001, 22.412], [2.098, 0.5, 22.413], [0.04, 5.844, 16.444], [3.575, 5.254, 12.653], [0.082, 9.327, 16.23], [7.521, 8.013, 12.58], [4.392, 4.223, 15.742], [1.675, 9.55, 18.178], [2.486, 4.141, 13.954], [3.806, 1.077, 16.45], [6.876, 2.195, 15.232], [9.567, 2.916, 14.089], [9.108, 0.628, 16.366], [2.776, 2.175, 14.319], [5.356, 2.596, 16.508], [8.686, 2.274, 15.586], [1.517, 4.902, 15.479], [8.175, 7.686, 14.466], [3.932, 5.756, 18.216], [9.71, 7.559, 19.953], [3.709, 10.078, 14.365], [8.968, 7.406, 16.504], [9.363, 2.196, 18.464], [5.406, 5.793, 16.485], [4.408, 7.572, 19.944], [4.887, 8.52, 14.654], [9.763, 8.887, 14.532]]}, "structure_after_r2SCAN": {"cell_angstrom": [10.5, 10.5, 29.0], "elements": "Si O O O O O O Si O Si O O Si O Si Si O O O O O O O Si O Si Si Si O Si O O Si O Si O O O Si Si O O O O O O Si Si O O O O O O Si Si O O O O O Si Si O O O O Si O Si O Si Hf O O Hf O O Hf Hf Hf O O Hf O O Hf O O O O O O Hf Hf O O Hf O O O O O O O O Hf O O Hf O O Hf Hf O O Hf O O O O O O Hf O Hf O O O Hf O O O Hf Hf Hf Hf O O O O O Hf Hf Zr O Zr O O O Zr O O O O O Zr Nb O Zr O O O O O Nb O Zr O", "tags": "1110101010101110100110010101011000111110100101100001110011010011010000012111122211122211212122121112111211122212212212112221211112122121212122221111111111111111111111111", "positions_angstrom": [[8.228, 3.41, 11.328], [2.976, 10.038, 10.975], [0.71, 4.791, 12.849], [4.388, 4.452, 5.939], [0.451, 9.165, 11.477], [7.135, 4.186, 5.872], [1.648, 1.735, 11.464], [8.097, 5.47, 6.247], [7.008, 2.511, 11.92], [2.338, 1.19, 5.683], [6.267, 1.314, 9.706], [5.652, 2.505, 7.316], [5.766, 7.406, 9.512], [7.098, 6.49, 9.727], [9.695, 4.839, 13.368], [0.326, 8.301, 8.308], [8.398, 10.024, 11.088], [5.387, 7.601, 7.917], [7.51, 8.94, 6.85], [6.164, 10.494, 12.102], [3.976, 7.867, 16.125], [2.685, 3.723, 7.651], [7.8, 0.941, 7.441], [0.357, 1.93, 10.459], [9.202, 10.196, 5.295], [5.969, 1.41, 11.317], [0.176, 9.542, 5.626], [2.696, 1.145, 15.01], [9.549, 5.746, 5.546], [3.084, 1.157, 10.937], [9.364, 6.107, 14.362], [5.148, 8.707, 5.655], [6.307, 1.23, 8.088], [0.181, 9.492, 7.24], [1.9, 8.82, 10.811], [6.28, 6.728, 15.092], [9.582, 8.484, 9.328], [2.401, 7.507, 11.573], [7.36, 5.122, 8.944], [5.132, 10.328, 5.911], [8.533, 4.722, 12.239], [1.743, 5.409, 5.711], [5.978, 4.854, 8.153], [4.606, 7.875, 12.892], [0.517, 6.892, 7.518], [3.317, 1.703, 9.422], [3.848, 6.852, 11.884], [0.481, 6.482, 5.944], [0.49, 7.967, 5.158], [2.345, 2.781, 5.226], [3.814, 0.568, 5.366], [6.198, 8.821, 10.158], [1.662, 8.526, 9.226], [9.614, 2.584, 11.231], [2.765, 4.144, 6.081], [6.256, 7.944, 6.586], [7.776, 3.893, 9.873], [4.598, 6.746, 10.434], [8.501, 5.274, 7.823], [4.411, 1.748, 11.667], [6.557, 0.323, 5.248], [7.849, 10.387, 6.179], [7.028, 9.259, 11.475], [10.392, 0.522, 9.814], [1.267, 0.123, 5.054], [0.92, 2.771, 9.205], [5.297, 0.058, 7.537], [2.272, 2.344, 8.396], [1.971, 1.234, 7.267], [5.749, 4.013, 6.762], [7.004, 6.656, 5.967], [9.796, 9.658, 10.446], [9.606, 2.79, 23.418], [1.534, 1.027, 20.176], [3.973, 3.018, 18.21], [-0.074, 6.26, 19.784], [9.303, 9.796, 18.081], [3.208, 4.539, 23.844], [1.765, 8.038, 22.323], [4.356, 6.287, 23.41], [2.608, 4.548, 18.643], [6.739, 9.825, 18.266], [8.813, 4.388, 16.479], [9.604, 6.29, 23.426], [5.606, 6.288, 21.826], [5.648, 1.037, 23.792], [0.069, 2.728, 19.763], [1.458, 4.549, 20.256], [8.456, 8.041, 23.853], [6.522, 2.401, 18.021], [8.459, 1.046, 23.852], [9.484, 0.936, 20.002], [8.457, 4.538, 23.848], [4.354, 9.785, 23.416], [0.174, 9.758, 19.71], [0.355, 9.783, 21.841], [4.233, 1.093, 19.854], [7.988, 4.406, 18.451], [6.612, 9.364, 14.914], [0.399, 4.541, 23.791], [6.706, 7.997, 20.185], [0.954, 5.77, 18.102], [6.714, 4.524, 20.063], [2.883, 9.786, 22.029], [6.062, 4.7, 17.314], [0.988, 8.008, 16.642], [2.684, 8.221, 18.042], [8.135, 2.791, 22.029], [0.399, 1.04, 23.791], [7.021, 8.04, 22.319], [8.887, 6.212, 18.304], [3.207, 8.038, 23.843], [9.606, 9.789, 23.428], [5.206, 6.422, 19.715], [8.134, 9.792, 22.042], [2.88, 6.288, 22.027], [8.033, 0.939, 18.543], [0.362, 2.789, 21.835], [4.158, 4.631, 20.035], [6.767, 1.096, 20.202], [0.354, 6.293, 21.839], [2.886, 2.787, 22.034], [5.648, 4.545, 23.791], [5.358, 2.839, 19.757], [3.208, 1.036, 23.847], [5.301, 9.769, 19.686], [1.452, 2.8, 18.267], [3.889, 9.826, 18.109], [1.273, 0.556, 15.504], [7.022, 1.041, 22.324], [1.47, 7.987, 19.859], [8.133, 6.291, 22.038], [5.647, 8.034, 23.787], [7.974, 8.124, 18.366], [7.019, 4.541, 22.319], [2.788, 1.113, 18.404], [4.354, 2.788, 23.423], [9.432, 4.481, 20.015], [5.608, 2.794, 21.84], [6.174, 7.054, 17.94], [0.398, 8.04, 23.801], [5.608, 9.784, 21.834], [1.77, 4.538, 22.318], [1.771, 1.037, 22.32], [-0.151, 6.28, 16.358], [3.595, 5.466, 12.683], [-0.144, 9.784, 16.141], [7.423, 8.099, 12.503], [4.161, 4.677, 15.646], [1.404, 10.055, 18.089], [2.361, 4.528, 13.95], [3.59, 1.507, 16.371], [6.722, 2.714, 15.199], [9.506, 3.331, 14.124], [8.915, 1.087, 16.311], [2.608, 2.567, 14.236], [5.127, 3.043, 16.418], [8.531, 2.767, 15.579], [1.331, 5.321, 15.454], [8.043, 8.044, 14.405], [3.646, 6.26, 18.09], [9.412, 8.079, 19.895], [3.559, 10.501, 14.261], [8.781, 7.854, 16.435], [9.058, 2.715, 18.355], [5.15, 6.26, 16.395], [4.119, 8.076, 19.834], [4.768, 8.951, 14.504], [9.595, 9.294, 14.438]]}, "run_times": ["melt and quench of 2 cells with the learned potential PET-MAD, 64 runs (169 atoms): 2,537 to 5,374 s each on 4 vCPUs (AMD EPYC, Intel Xeon).", "r²SCAN relaxation, 128 runs (169 atoms): 93 to 1,081 s each on 16 vCPUs (AMD EPYC, Intel Xeon).", "HSE06 single point, 4 runs (169 atoms): 486 to 819 s each on 16 vCPUs (AMD EPYC, Intel Xeon)."]}